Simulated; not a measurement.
{"formula": "Li4SnGeO6", "space_group": "C2", "property": "orbital make-up of the electronic states", "method": {"name": "r²SCAN, with Löwdin's projections of the states", "program": "our DFT code", "known_error": "In our tests on 61 crystals, our DFT code and VASP agreed within 0.05 eV on a centre and 1 point on a share nine times in ten, but another choice of orbitals often changes a share by 10 to 60% of itself, and typically moves a centre by 0.1 eV, or by 0.3 for an early metal's d and 0.7 for a metal's p."}, "notes": ["Our DFT code projects the states on free atoms' orbitals, made orthogonal by Löwdin's method, and our own script averages over energy, so counts and shares are approximate.", "A shell's centre is the mean energy of the middle 80% of its filled states, over all its element's atoms, and its marks are the means around their 10% and 90% points. Its count includes its share of the bonds, so a formally empty shell has one too.", "What a shell has below the lowest energy that is counted, as in the 2s bands of N, O and F, is left out, so its count can be short.", "Energies are from the valence-band top, and states are counted down to −12 eV, or −17 for Sn 5s and Ge 4s. A shell may have gaps between its marks, so its centre is a mean and needn't be a level. Weight in a distant band can pull a mark far out, and the centre too.", "The shares of the highest filled and the lowest empty state are means over any states that are degenerate with them. Those within 0.3 eV can differ, since a flatter band nearby can outweigh that state.", "These states are calculated without spin–orbit coupling, which would split Sn 5p.", "The remaining notes are on the crystal's structure and ground state.", "The gap in r²SCAN is typically 20 to 30% too narrow, by our tests."], "caution": "Some of these results are doubtful; see the notes after them.", "structure": {"cell": {"a": 5.123, "b": 8.912, "c": 5.112, "beta": 109.08}, "sites": [["Li", "2a", 0, 0, 0], ["Li", "2a", 0, 0.3119, 0], ["Li", "2a", 0, 0.6787, 0], ["Li", "2b", 0, 0.8334, 0.5], ["Sn", "2b", 0, 0.4992, 0.5], ["Ge", "2b", 0, 0.1655, 0.5], ["O", "4c", 0.2184, 0.3226, 0.73], ["O", "4c", 0.2326, 0.1606, 0.2743], ["O", "4c", 0.2366, 0.0174, 0.7284]], "relaxed_in": "r²SCAN", "starting_structure": "a calculated one from the Open Quantum Materials Database"}, "values": {"filled_shells": {"Sn 5s": {"electrons_per_atom": 0.6, "centre_eV": -5.84, "lower_mark_eV": -7.1, "upper_mark_eV": -4.9}, "Sn 5p": {"electrons_per_atom": 0.9, "centre_eV": -3.45, "lower_mark_eV": -4.7, "upper_mark_eV": -1.7}, "Ge 4s": {"electrons_per_atom": 0.6, "centre_eV": -6.75, "lower_mark_eV": -7.2, "upper_mark_eV": -5.5}, "Ge 4p": {"electrons_per_atom": 1.0, "centre_eV": -3.85, "lower_mark_eV": -4.7, "upper_mark_eV": -2.3}, "O 2p": {"electrons_per_atom": 5.1, "centre_eV": -1.85, "lower_mark_eV": -4.9, "upper_mark_eV": -0.3}}, "shares_within_0.3_eV_of_the_valence_band_top_percent": {"O 2p": 98, "the rest": 2}, "shares_within_0.3_eV_of_the_conduction_band_bottom_percent": {"O 2p": 19, "Sn 5s": 14, "Ge 4s": 9, "the rest": 58}, "shares_of_the_highest_filled_state_percent": {"O 2p": 99, "the rest": 1}, "shares_of_the_lowest_empty_state_percent": {"O 2p": 16, "Sn 5s": 13, "Ge 4s": 9, "the rest": 62}}, "ground_state": {"method": "r²SCAN", "program": "our DFT code", "energy_above_hull_meV_per_atom": 11, "magnetic_order": "none"}, "notes_on_the_results": {"notes": ["The rest of the states lies in shells that aren't named, such as most elements' outer s, or in no orbital, as between the atoms. At the conduction-band bottom it is so large that the named shells are a poor description. Most metals' empty p shells aren't projected on, so their neighbours' counts and shares take in part of that weight."]}, "run_times": {"this_property": ["Our DFT code, r²SCAN single point with density of states (12 atoms, 180 k-points, 2,028-point k-mesh for the density of states): 36 s on 16 vCPUs (Intel Xeon)."]}}